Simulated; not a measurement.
{"formula": "La2Ru2Si2B", "space_group": "C2/m", "property": "Mössbauer parameters", "of": {"nucleus": "99Ru"}, "method": {"name": "r²SCAN", "program": "dft", "known_error": "In our tests its isomer shifts missed 11 measured ones by 0.06 mm/s on average, of a range of 1.9."}, "notes": ["The parameters are for atoms at rest. Velocities are for the γ ray of 89.4 keV. The coupling is eQVzz, for the excited level's tabulated quadrupole moment Q of +231 mb (Stone, IAEA, INDC(NDS)-0833, 2021).", "The isomer shift is against Ru metal, from the density at the nucleus by a straight line that is fitted to the measured shifts of 11 sites. Four of those are complex ions, which we calculated in salts of our own choice. We haven't compared this nucleus's calculated couplings with measured ones."], "structure": {"cell": {"a": 11.512, "b": 4.251, "c": 7.336, "beta": 130.01}, "sites": [["La", "4i", 0.4394, 0, 0.1847], ["Ru", "4i", 0.204, 0, 0.3141], ["Si", "4i", 0.1823, 0, 0.6168], ["B", "2a", 0, 0, 0]], "relaxed_in": "r²SCAN", "starting_structure": "a calculated one from the Alexandria database"}, "values": {"sites": {"Ru": {"isomer_shift_mm_per_s": -0.09, "quadrupole_coupling_mm_per_s": 0.17, "Vzz_1e21_V_per_m2": 2.22, "asymmetry": 0.75, "Vzz_axis": "at 85° to its shortest bond (to B)"}}}, "ground_state": {"method": "r²SCAN", "program": "dft", "energy_above_hull_meV_per_atom": 3, "magnetic_order": "none"}, "notes_on_the_results": {"notes": ["By Löwdin's projections, Ru's d orbitals hold 7.39 electrons, and dxy + dx²−y² − (dxz + dyz)/2 − dz² is −0.06, with z along the axis of Vzz. These counts move charge from anions to cations, so they compare only between sites with like neighbours, and to about 0.03 electron. A positive imbalance makes Vzz more positive, but uneven p orbitals, which aren't counted, often outweigh it."]}, "run_times": {"this_property": ["r²SCAN single point with electric field gradients, 2 runs (7 atoms): 11 s (1,536 k-points) and 27 s (2,880 k-points) on 16 vCPUs (AMD EPYC).", "r²SCAN single point (7 atoms, 672 k-points): 12 s on 16 vCPUs (AMD EPYC).", "Together these used 13 vCPU-minutes."]}}